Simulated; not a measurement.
{"material": "amorphous SiO₂/largely crystalline HfO₂ with an oxide layer of 75% Ta and 25% Sc", "family": "dipole layers between amorphous silica and largely crystalline hafnia", "design": {"dopant": "Sc", "codopant": "Ta", "share": 75}, "added_cations_1e14_per_cm2": {"Sc": 1.81, "Ta": 5.44}, "method": "Learned potentials made this structure. NEP89 quenched the two films, and PET-MAD relaxed them, and then, with every mass set to 25 u, melted the middle of the stack at 5000 K, held it at 3200 K for 4.5 ps, cooled it to 1400 K in 9 ps and then to 100 K, and relaxed it. r²SCAN at 500 eV (PAW, Γ point, dipole correction) then relaxed it for up to 12 steps, towards 0.12 eV/Å. Atoms tagged 0 stayed where the potentials put them, and those tagged 2 moved as one body. The undoped stacks' and crystalline oxides' values were calculated beforehand in the DFT code, with the same PAW files. A threshold shift is the vacuum step of a blank, which is the same stack with a layer of HfO₂, less this stack's.", "check_against_measurements": "This method missed its check: for six elements, differences between mean shifts were 0.32 V off, where 0.25 was allowed and predicting no change gives 0.44. That supports a large change's direction, and not its size. The other quantities are unchecked. Measured with Sc alone, in other stacks: −0.05 V for a whole film of its oxide, with fixed charge taken out (Adachi et al., ECS Transactions 11(4), 157, 2007).", "limits": "There is no silicon channel, gate metal or fixed charge, and the layer was put at the interface by hand. The potentials have no explicit long-range electrostatics. PET-MAD's energies favour large dipoles more than r²SCAN's do, so it probably exaggerates differences between layers. The slab's free faces can set its gap. The melt's height is fixed by an assumed volume for each oxide, which the added thickness mostly repeats.", "note": "This is one small glass. Its step scatters from glass to glass by 0.6 to 1.2 V, depending on the layer, so only the mean of many is a prediction. A state's shares are as the DFT code divides it among the atoms, and another division would give other shares.", "zero_of_the_shifts": "The blank only adds HfO₂ to HfO₂, which should shift nothing, yet its vacuum step lies 0.26 ± 0.05 V from that of the stack with no layer, for an unknown cause. So the zero of these shifts is unsure by about that much, and those from the blank were mostly more negative than the measured ones. This layer's mean shift is negative from the blank and positive from the stack with no layer, so the calculation doesn't show which way it moves a threshold.", "threshold_shift_of_all_cells_V": {"mean": -0.075, "standard_error": 0.071, "cells": 124, "mean_from_the_stack_with_no_layer": 0.193}, "r2SCAN": {"vacuum_step_hafnia_less_silica_eV": -0.144, "slab_gap_eV": 3.857, "highest_filled_state_shares": {"Si": 0.0, "O": 0.96, "Hf": 0.04, "Ta": 0.0, "Sc": 0.0}, "lowest_empty_state_shares": {"Si": 0.01, "O": 0.34, "Hf": 0.1, "Ta": 0.48, "Sc": 0.07}, "threshold_shift_V": -1.103, "largest_force_left_eV_per_angstrom": 0.073, "dopants": {"Sc": {"effective_coordination_number": 5.13, "oxygen_bond_angstrom": 2.098, "share_of_its_oxygens_on_Si": 0.4, "share_of_its_oxygens_on_Hf": 0.3}, "Ta": {"effective_coordination_number": 4.69, "oxygen_bond_angstrom": 1.925, "share_of_its_oxygens_on_Si": 0.15, "share_of_its_oxygens_on_Hf": 0.62}}, "Si_O_Si_bridges": 45, "oxygens_on_one_Si": 6, "O_O_bonds": 0}, "structure_from_the_learned_potentials": {"cell_angstrom": [10.5, 10.5, 29.0], "elements": "Si O O O O O O Si O Si O O Si O Si Si O O O O O O O Si O Si Si Si O Si O O Si O Si O O O Si Si O O O O O O Si Si O O O O O O Si Si O O O O O Si Si O O O O Si O Si O Si Hf O O Hf O O Hf Hf Hf O O Hf O O Hf O O O O O O Hf Hf O O Hf O O O O O O O O Hf O O Hf O O Hf Hf O O Hf O O O O O O Hf O Hf O O O Hf O O O Hf Hf Hf Hf O O O O O Hf Hf Ta Ta Ta O O O O O O O O Sc Ta O Ta Ta O O O O O O Sc O O O", "tags": "11101010101011101001100101010110001111101001011000011100110100110100000121111222111222112121221211121112111222122122121122212111121221212121222211111111111111111111111111", "positions_angstrom": [[7.099, 4.263, 11.71], [2.461, 10.473, 11.092], [0.61, 7.912, 14.184], [4.388, 4.452, 5.922], [2.256, 7.936, 11.96], [7.135, 4.186, 5.855], [9.994, 1.72, 11.432], [8.097, 5.47, 6.231], [6.763, 2.713, 11.979], [2.338, 1.19, 5.667], [6.296, 1.346, 9.694], [5.652, 2.505, 7.3], [5.574, 7.431, 9.508], [7.03, 6.702, 9.643], [9.852, 5.312, 12.04], [0.326, 8.301, 8.292], [8.25, 9.244, 11.046], [5.387, 7.601, 7.9], [7.51, 8.94, 6.833], [6.487, 0.169, 12.115], [8.07, 2.846, 17.189], [2.685, 3.723, 7.635], [7.8, 0.941, 7.424], [0.471, 2.788, 10.766], [9.202, 10.196, 5.278], [5.99, 1.506, 11.283], [0.176, 9.542, 5.609], [4.406, 6.021, 11.947], [9.549, 5.746, 5.53], [3.023, 1.483, 10.978], [9.589, 6.82, 11.484], [5.148, 8.707, 5.638], [6.307, 1.23, 8.071], [0.181, 9.492, 7.224], [1.708, 9.038, 10.935], [5.756, 5.111, 12.061], [9.548, 8.138, 9.231], [4.462, 6.607, 10.401], [7.326, 5.27, 8.93], [5.132, 10.328, 5.894], [8.388, 4.757, 12.55], [1.743, 5.409, 5.694], [5.978, 4.854, 8.136], [3.067, 5.338, 12.563], [0.517, 6.892, 7.501], [3.376, 1.842, 9.432], [5.679, 7.951, 13.9], [0.481, 6.482, 5.927], [0.49, 7.967, 5.142], [2.345, 2.781, 5.209], [3.814, 0.568, 5.349], [5.724, 8.868, 10.281], [1.577, 8.594, 9.355], [10.432, 4.312, 10.88], [2.765, 4.144, 6.064], [6.256, 7.944, 6.569], [7.558, 4.258, 10.146], [6.73, 8.048, 12.651], [8.501, 5.274, 7.806], [4.437, 1.637, 11.711], [6.557, 0.323, 5.232], [7.849, 10.387, 6.162], [6.744, 9.163, 11.502], [0.159, 9.292, 11.433], [1.267, 0.123, 5.037], [0.882, 2.524, 9.217], [5.297, 0.058, 7.52], [2.272, 2.344, 8.38], [1.971, 1.234, 7.25], [5.749, 4.013, 6.746], [7.004, 6.656, 5.951], [9.505, 8.288, 10.836], [10.015, 2.203, 23.528], [0.533, 3.817, 15.657], [7.324, 4.08, 20.328], [3.15, 5.661, 19.775], [1.758, 0.382, 20.251], [3.617, 3.952, 23.954], [2.174, 7.451, 22.433], [4.765, 5.7, 23.52], [5.525, 2.236, 19.788], [2.103, 7.391, 20.331], [5.601, 4.581, 16.391], [10.013, 5.703, 23.536], [6.015, 5.701, 21.936], [6.057, 0.45, 23.902], [1.235, 2.207, 19.646], [2.133, 3.918, 20.304], [8.865, 7.454, 23.963], [0.904, 1.909, 14.075], [8.868, 0.459, 23.962], [7.957, 5.532, 18.311], [8.866, 3.951, 23.958], [4.763, 9.198, 23.526], [1.021, 8.924, 19.775], [0.764, 9.196, 21.951], [1.119, 10.105, 15.754], [8.682, 3.666, 18.872], [2.573, 5.583, 17.888], [0.808, 3.954, 23.901], [4.631, 7.09, 19.916], [3.024, 3.046, 15.351], [9.833, 1.97, 19.25], [3.292, 9.199, 22.139], [7.345, 9.649, 18.926], [8.481, 1.881, 14.04], [9.115, 3.11, 15.49], [8.544, 2.204, 22.139], [0.808, 0.453, 23.901], [7.43, 7.453, 22.429], [8.908, 9.822, 14.312], [3.616, 7.451, 23.953], [10.015, 9.202, 23.538], [6.278, 5.81, 19.694], [8.543, 9.205, 22.152], [3.289, 5.701, 22.137], [7.02, 0.378, 14.593], [0.771, 2.202, 21.945], [4.956, 0.374, 20.053], [7.33, 1.766, 19.313], [0.763, 5.706, 21.949], [3.295, 2.2, 22.144], [6.057, 3.958, 23.901], [8.47, 0.734, 17.911], [3.617, 0.449, 23.957], [5.524, 9.02, 19.582], [1.924, 9.015, 17.996], [3.306, 0.676, 16.125], [10.461, 4.498, 18.218], [7.431, 0.454, 22.434], [4.59, 9.202, 17.763], [8.542, 5.704, 22.148], [6.056, 7.447, 23.897], [8.364, 7.95, 18.489], [7.428, 3.954, 22.429], [9.988, 8.745, 15.716], [4.763, 2.201, 23.533], [9.896, 7.898, 19.686], [6.017, 2.207, 21.95], [9.59, 9.518, 17.639], [0.807, 7.453, 23.911], [6.018, 9.197, 21.944], [2.179, 3.951, 22.428], [2.18, 0.45, 22.43], [2.211, 7.118, 13.806], [7.014, 6.06, 16.407], [1.019, 5.352, 16.88], [6.248, 7.071, 17.93], [1.967, 2.605, 11.565], [5.592, 9.428, 14.494], [1.79, 2.138, 17.756], [4.768, 4.38, 19.681], [0.436, 5.281, 13.21], [6.112, 6.833, 14.944], [4.416, 7.265, 13.081], [9.963, 0.794, 13.162], [4.762, 2.913, 16.157], [8.289, 7.609, 16.388], [1.45, 1.526, 15.972], [3.135, 9.381, 16.645], [2.16, 5.662, 15.081], [0.277, 6.998, 16.703], [3.118, 8.175, 15.14], [5.806, 2.005, 14.937], [10.032, 1.482, 16.458], [7.231, 7.506, 20.298], [1.854, 3.974, 13.866], [4.861, 2.262, 17.871], [7.285, 0.294, 16.451], [8.291, 4.939, 15.575]]}, "structure_after_r2SCAN": {"cell_angstrom": [10.5, 10.5, 29.0], "elements": "Si O O O O O O Si O Si O O Si O Si Si O O O O O O O Si O Si Si Si O Si O O Si O Si O O O Si Si O O O O O O Si Si O O O O O O Si Si O O O O O Si Si O O O O Si O Si O Si Hf O O Hf O O Hf Hf Hf O O Hf O O Hf O O O O O O Hf Hf O O Hf O O O O O O O O Hf O O Hf O O Hf Hf O O Hf O O O O O O Hf O Hf O O O Hf O O O Hf Hf Hf Hf O O O O O Hf Hf Ta Ta Ta O O O O O O O O Sc Ta O Ta Ta O O O O O O Sc O O O", "tags": "11101010101011101001100101010110001111101001011000011100110100110100000121111222111222112121221211121112111222122122121122212111121221212121222211111111111111111111111111", "positions_angstrom": [[7.166, 4.189, 11.657], [2.476, 10.493, 11.092], [0.744, 7.77, 14.058], [4.388, 4.452, 5.922], [2.368, 7.912, 11.857], [7.135, 4.186, 5.855], [10.019, 1.724, 11.362], [8.097, 5.47, 6.231], [6.845, 2.645, 11.959], [2.338, 1.19, 5.667], [6.291, 1.328, 9.688], [5.652, 2.505, 7.3], [5.608, 7.406, 9.486], [7.064, 6.678, 9.632], [9.893, 5.29, 11.987], [0.326, 8.301, 8.292], [8.312, 9.303, 11.006], [5.387, 7.601, 7.9], [7.51, 8.94, 6.833], [6.462, 0.111, 12.077], [8.268, 2.654, 17.042], [2.685, 3.723, 7.635], [7.8, 0.941, 7.424], [0.466, 2.81, 10.708], [9.202, 10.196, 5.278], [6.004, 1.478, 11.286], [0.176, 9.542, 5.609], [4.476, 5.934, 11.842], [9.549, 5.746, 5.53], [3.04, 1.501, 10.962], [9.627, 6.826, 11.497], [5.148, 8.707, 5.638], [6.307, 1.23, 8.071], [0.181, 9.492, 7.224], [1.765, 9.034, 10.905], [5.808, 5.018, 11.953], [9.567, 8.123, 9.244], [4.498, 6.552, 10.318], [7.336, 5.243, 8.926], [5.132, 10.328, 5.894], [8.432, 4.73, 12.484], [1.743, 5.409, 5.694], [5.978, 4.854, 8.136], [3.128, 5.264, 12.418], [0.517, 6.892, 7.501], [3.388, 1.838, 9.412], [5.83, 7.795, 13.777], [0.481, 6.482, 5.927], [0.49, 7.967, 5.142], [2.345, 2.781, 5.209], [3.814, 0.568, 5.349], [5.762, 8.858, 10.214], [1.59, 8.625, 9.321], [10.426, 4.337, 10.762], [2.765, 4.144, 6.064], [6.256, 7.944, 6.569], [7.599, 4.185, 10.088], [6.832, 7.971, 12.498], [8.501, 5.274, 7.806], [4.453, 1.672, 11.7], [6.557, 0.323, 5.232], [7.849, 10.387, 6.162], [6.792, 9.149, 11.421], [0.218, 9.281, 11.439], [1.267, 0.123, 5.037], [0.875, 2.522, 9.168], [5.297, 0.058, 7.52], [2.272, 2.344, 8.38], [1.971, 1.234, 7.25], [5.749, 4.013, 6.746], [7.004, 6.656, 5.951], [9.541, 8.291, 10.849], [10.204, 2.038, 23.29], [0.726, 3.64, 15.507], [7.491, 3.896, 20.1], [3.326, 5.508, 19.567], [1.949, 0.21, 20.015], [3.806, 3.787, 23.716], [2.364, 7.285, 22.194], [4.954, 5.535, 23.282], [5.722, 2.07, 19.578], [2.291, 7.248, 20.082], [5.823, 4.377, 16.134], [10.202, 5.537, 23.298], [6.204, 5.536, 21.697], [6.246, 0.285, 23.664], [1.436, 2.037, 19.454], [2.332, 3.754, 20.077], [9.054, 7.288, 23.725], [1.038, 1.77, 13.9], [9.058, 0.294, 23.724], [8.167, 5.368, 18.107], [9.055, 3.786, 23.72], [4.953, 9.033, 23.288], [1.167, 8.75, 19.529], [0.954, 9.03, 21.713], [1.334, 9.97, 15.572], [8.888, 3.502, 18.692], [2.766, 5.414, 17.673], [0.997, 3.789, 23.662], [4.825, 6.926, 19.692], [3.198, 2.915, 15.112], [10.04, 1.802, 19.053], [3.482, 9.034, 21.9], [7.57, 9.439, 18.75], [8.627, 1.698, 13.921], [9.308, 2.918, 15.349], [8.733, 2.038, 21.9], [0.998, 0.287, 23.663], [7.619, 7.287, 22.191], [9.08, 9.653, 14.158], [3.806, 7.285, 23.715], [10.205, 9.037, 23.3], [6.448, 5.626, 19.472], [8.732, 9.039, 21.913], [3.478, 5.536, 21.899], [7.21, 0.178, 14.496], [0.96, 2.036, 21.707], [5.153, 0.211, 19.824], [7.536, 1.553, 19.176], [0.952, 5.54, 21.711], [3.485, 2.034, 21.906], [6.247, 3.792, 23.663], [8.689, 0.541, 17.807], [3.806, 0.283, 23.719], [5.732, 8.853, 19.387], [2.172, 8.877, 17.796], [3.526, 0.58, 15.934], [10.666, 4.333, 18.073], [7.62, 0.288, 22.196], [4.842, 9.058, 17.548], [8.731, 5.538, 21.91], [6.246, 7.282, 23.659], [8.594, 7.719, 18.328], [7.617, 3.789, 22.191], [10.168, 8.609, 15.588], [4.953, 2.035, 23.295], [10.105, 7.609, 19.523], [6.207, 2.042, 21.712], [9.868, 9.333, 17.563], [0.996, 7.288, 23.672], [6.207, 9.032, 21.706], [2.368, 3.785, 22.19], [2.369, 0.284, 22.192], [2.356, 7.004, 13.691], [7.218, 5.875, 16.203], [1.19, 5.196, 16.716], [6.416, 6.849, 17.698], [1.981, 2.647, 11.5], [5.74, 9.236, 14.446], [1.986, 2.005, 17.556], [4.946, 4.217, 19.465], [0.499, 5.146, 13.116], [6.351, 6.612, 14.692], [4.532, 7.164, 12.967], [10.107, 0.642, 13.019], [4.932, 2.726, 15.941], [8.475, 7.472, 16.208], [1.645, 1.387, 15.79], [3.377, 9.274, 16.465], [2.285, 5.53, 14.92], [0.444, 6.848, 16.577], [3.279, 8.022, 15.003], [5.98, 1.791, 14.756], [10.226, 1.295, 16.29], [7.416, 7.319, 20.074], [1.953, 3.834, 13.707], [5.078, 2.114, 17.66], [7.519, 0.104, 16.33], [8.56, 4.768, 15.451]]}, "run_times": ["melt and quench of 2 cells with the learned potential PET-MAD, 64 runs (170 atoms): 2,195 to 5,505 s each on 4 vCPUs (AMD EPYC, Intel Xeon).", "r²SCAN relaxation, 126 runs (170 atoms): 146 to 971 s each on 16 vCPUs (AMD EPYC, Intel Xeon).", "HSE06 single point, 4 runs (170 atoms): 446 to 531 s each on 16 vCPUs (AMD EPYC)."]}